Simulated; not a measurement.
{"material": "amorphous ZrO₂ on Ge", "family": "amorphous insulators on silicon, germanium and other cubic channels", "design": {"channel": "Ge", "host": "Zr", "guest": "Zr", "share": 0.4, "nitrogen": 0}, "what": "one periodic stack of amorphous ZrO₂ and Ge(001), with two interfaces", "formula": "Zr41Ge88O98", "method": "A stack is periodic, with two abrupt interfaces on Ge(001), and has no native oxide, interlayer, hydrogen or fixed charge. The insulator has just enough extra anions to take the electrons of the faces' cut bonds. The insulator was melted and quenched between the faces by the learned potential PET-MAD, with every mass set to 25 u, under restraints that keep the channel whole, its back bonds free of anions, the anions apart and the film unpolarised. Then r²SCAN relaxed it for up to about eight steps at one k-point, with the channel's inner planes held, and lined up the two sides by the potentials at their atoms. The insulator's edges are medians over 6 cells of the glass alone, which PET-MAD quenched and r²SCAN relaxed. They are from PBE0 with 1/ε∞ of exact exchange, in one snapshot of PET-MAD's zero-point and 300 K vibrations. The channel's edges are HSE06's at r²SCAN's lattice, with the valence edge raised as spin–orbit coupling raises r²SCAN's. The code is our DFT code, but for the channel's lattice and spin–orbit shift and the glass's ε∞, which are VASP's.", "check_against_measurements": {"summary": "This method failed its check, against internal photoemission from one group on 12 channels and photoemission from seven groups on silicon. Between channels, a change in the insulator's conduction edge over the channel's valence edge was 0.68 eV off (root mean square), where 0.5 was allowed and predicting no change gives 0.70. A change of insulator was 0.69 eV off for electrons, against 0.64, and 0.87 for holes, against 0.92. Without silica, both were about twice as far off as predicting no change. Against internal photoemission, the conduction edges of insulators other than silica lay 0.5 eV too low on silicon, on average, and 0.5 eV too high on germanium. Barriers for holes were 0.7 eV too high on average, and Al₂O₃'s and HfO₂'s on silicon 0.9 to 2.3 eV too high. Nine of the alloy channels weren't compared, SiGe among them. The channel's gap, which the barrier for electrons subtracts, is unchecked, as are the density, the permittivity and the bonds.", "properties": {}}, "caveats": ["The potential feels no long-range field, and it sets where the ions near the interface end up, and so the interface's dipole. Melting eight pairs again in r²SCAN moved their mean barriers by up to 0.7 eV, and the standard errors leave that out.", "A stack has a gap if r²SCAN gives it over 0.3 eV at its one k-point. The others are averaged in, and the mean is unsound if they are the majority.", "By our own rule, a cell is partly crystallised if its cations' strongest Bragg peak is over half a perfect crystal's. Glassy ones have 0.15 to 0.4 of it, and some lie between.", "The hybrid's gaps of these glasses can miss those of real films by about 2 eV either way. Silica's is 9.9 eV against a measured 8.9 (Afanas'ev and Stesmans, 2000)."], "this_stack": {"electron_barrier_ev": 1.599, "hole_barrier_ev": 3.231, "r2scan_gap_at_one_k_point_ev": 0.702}, "mean_of_all_stacks": {"electron_barrier_ev": 1.911, "hole_barrier_ev": 2.918, "percent_with_a_gap": 100.0}, "partly_crystallised": false, "strongest_bragg_peak_of_the_cations": 0.228, "mean_atom_of_the_channel_faces": {"bonds_to_insulator_anions": 2.125, "bonds_to_insulator_cations": 0.0, "bonds_along_the_face": 0.0, "share_with_under_four_bonds": 0.0}, "largest_force_left_ev_angstrom": 0.245, "quench_ps": 13.8, "structure_from_learned_potential": {"lattice_angstrom": [[11.361, 0.0, 0.0], [0.0, 11.361, 0.0], [0.0, 0.0, 31.003]], "sites_fractional": [["Ge", 0.0489, 0.073, 0.4586], ["Ge", 0.2618, 0.2596, 0.4404], ["Ge", 0.0133, 0.4706, 0.4618], ["Ge", 0.279, 0.79, 0.4632], ["Ge", 0.4904, 0.9988, 0.4511], ["Ge", 0.7843, 0.2785, 0.4624], ["Ge", 0.4445, 0.4881, 0.4696], ["Ge", 0.7844, 0.7663, 0.4635], ["Ge", 0.1266, 0.3844, 0.4033], ["Ge", 0.3861, 0.1254, 0.4022], ["Ge", 0.1262, 0.8925, 0.4188], ["Ge", 0.3722, 0.6361, 0.4157], ["Ge", 0.6223, 0.3866, 0.423], ["Ge", 0.8841, 0.1415, 0.412], ["Ge", 0.6441, 0.8799, 0.415], ["Ge", 0.8887, 0.6188, 0.4193], ["Ge", 0.0027, 0.2547, 0.3629], ["Ge", 0.2483, 0.9985, 0.3655], ["Ge", 0.0038, 0.754, 0.3715], ["Ge", 0.2571, 0.5122, 0.3652], ["Ge", 0.5142, 0.2623, 0.3671], ["Ge", 0.7583, 0.0073, 0.3678], ["Ge", 0.5092, 0.7543, 0.3695], ["Ge", 0.7509, 0.5044, 0.3716], ["Ge", 0.125, 0.125, 0.3206], ["Ge", 0.375, 0.375, 0.3206], ["Ge", 0.125, 0.625, 0.3206], ["Ge", 0.375, 0.875, 0.3206], ["Ge", 0.625, 0.125, 0.3206], ["Ge", 0.875, 0.375, 0.3206], ["Ge", 0.625, 0.625, 0.3206], ["Ge", 0.875, 0.875, 0.3206], ["Ge", 0.0, 0.0, 0.2748], ["Ge", 0.25, 0.25, 0.2748], ["Ge", 0.0, 0.5, 0.2748], ["Ge", 0.25, 0.75, 0.2748], ["Ge", 0.5, 0.0, 0.2748], ["Ge", 0.75, 0.25, 0.2748], ["Ge", 0.5, 0.5, 0.2748], ["Ge", 0.75, 0.75, 0.2748], ["Ge", 0.125, 0.375, 0.229], ["Ge", 0.375, 0.125, 0.229], ["Ge", 0.125, 0.875, 0.229], ["Ge", 0.375, 0.625, 0.229], ["Ge", 0.625, 0.375, 0.229], ["Ge", 0.875, 0.125, 0.229], ["Ge", 0.625, 0.875, 0.229], ["Ge", 0.875, 0.625, 0.229], ["Ge", 0.0, 0.25, 0.1832], ["Ge", 0.25, 0.0, 0.1832], ["Ge", 0.0, 0.75, 0.1832], ["Ge", 0.25, 0.5, 0.1832], ["Ge", 0.5, 0.25, 0.1832], ["Ge", 0.75, 0.0, 0.1832], ["Ge", 0.5, 0.75, 0.1832], ["Ge", 0.75, 0.5, 0.1832], ["Ge", 0.125, 0.125, 0.1374], ["Ge", 0.375, 0.375, 0.1374], ["Ge", 0.125, 0.625, 0.1374], ["Ge", 0.375, 0.875, 0.1374], ["Ge", 0.625, 0.125, 0.1374], ["Ge", 0.875, 0.375, 0.1374], ["Ge", 0.625, 0.625, 0.1374], ["Ge", 0.875, 0.875, 0.1374], ["Ge", 0.007, 0.9947, 0.0888], ["Ge", 0.2527, 0.2456, 0.0894], ["Ge", 0.0005, 0.5013, 0.0911], ["Ge", 0.2507, 0.7499, 0.0877], ["Ge", 0.5074, 0.989, 0.0928], ["Ge", 0.7533, 0.2526, 0.0919], ["Ge", 0.4995, 0.5025, 0.0887], ["Ge", 0.7586, 0.7409, 0.0886], ["Ge", 0.131, 0.3831, 0.0459], ["Ge", 0.3781, 0.1043, 0.0471], ["Ge", 0.1253, 0.8688, 0.0364], ["Ge", 0.3844, 0.6335, 0.0405], ["Ge", 0.6326, 0.3775, 0.0445], ["Ge", 0.8854, 0.1317, 0.0481], ["Ge", 0.6271, 0.863, 0.0447], ["Ge", 0.8735, 0.6038, 0.0387], ["Ge", 0.9965, 0.27, 0.0], ["Ge", 0.2883, 0.9642, 0.992], ["Ge", 0.0179, 0.7127, 0.9889], ["Ge", 0.2394, 0.5192, 0.9967], ["Ge", 0.5257, 0.217, 0.0084], ["Ge", 0.744, 0.0182, 0.0075], ["Ge", 0.5001, 0.7599, 0.9847], ["Ge", 0.7686, 0.448, 0.983], ["O", 0.3597, 0.8344, 0.9725], ["O", 0.5192, 0.702, 0.593], ["Zr", 0.6695, 0.8393, 0.7055], ["Zr", 0.6308, 0.5472, 0.9067], ["O", 0.7555, 0.0149, 0.7016], ["Zr", 0.4779, 0.0885, 0.8135], ["Zr", 0.6359, 0.0962, 0.5413], ["O", 0.6147, 0.3207, 0.7577], ["O", 0.9822, 0.4423, 0.8935], ["Zr", 0.8491, 0.9593, 0.6416], ["Zr", 0.9049, 0.6649, 0.636], ["Zr", 0.2621, 0.5245, 0.7626], ["O", 0.8088, 0.1517, 0.7714], ["Zr", 0.2525, 0.4102, 0.5402], ["O", 0.7472, 0.6453, 0.5948], ["Zr", 0.9339, 0.9278, 0.5404], ["Zr", 0.2575, 0.271, 0.829], ["O", 0.2425, 0.339, 0.7523], ["O", 0.0865, 0.2389, 0.9532], ["O", 0.6203, 0.1954, 0.5941], ["O", 0.7949, 0.2947, 0.6901], ["O", 0.9541, 0.6248, 0.7063], ["O", 0.4301, 0.9539, 0.8692], ["O", 0.3827, 0.6637, 0.7795], ["O", 0.8942, 0.3317, 0.5947], ["O", 0.872, 0.8202, 0.5919], ["Zr", 0.6864, 0.3891, 0.8152], ["O", 0.4487, 0.2507, 0.9585], ["O", 0.9821, 0.9535, 0.6854], ["O", 0.4171, 0.9207, 0.7844], ["Zr", 0.7742, 0.1065, 0.8458], ["Zr", 0.8829, 0.4606, 0.711], ["O", 0.6575, 0.3883, 0.9402], ["O", 0.7657, 0.9707, 0.5457], ["O", 0.3946, 0.8915, 0.4731], ["O", 0.9972, 0.0683, 0.5121], ["O", 0.8747, 0.9753, 0.8145], ["Zr", 0.4261, 0.291, 0.7322], ["Zr", 0.912, 0.9908, 0.748], ["O", 0.583, 0.8666, 0.9531], ["O", 0.6299, 0.5416, 0.7911], ["O", 0.1991, 0.3557, 0.8867], ["O", 0.546, 0.2388, 0.682], ["O", 0.7724, 0.9032, 0.882], ["O", 0.5914, 0.7714, 0.8566], ["O", 0.6036, 0.7765, 0.7659], ["Zr", 0.2354, 0.5392, 0.8856], ["O", 0.3089, 0.8399, 0.6079], ["O", 0.8992, 0.7359, 0.8403], ["O", 0.4011, 0.5489, 0.521], ["O", 0.6471, 0.1022, 0.9005], ["O", 0.5222, 0.0994, 0.7493], ["Zr", 0.4169, 0.7751, 0.8309], ["O", 0.0668, 0.7685, 0.6493], ["O", 0.3843, 0.324, 0.5687], ["O", 0.2639, 0.5466, 0.5913], ["O", 0.8502, 0.1307, 0.6253], ["Zr", 0.9132, 0.5994, 0.8905], ["Zr", 0.5345, 0.6141, 0.7495], ["O", 0.6407, 0.1262, 0.9867], ["O", 0.1669, 0.171, 0.4723], ["O", 0.1659, 0.1545, 0.882], ["O", 0.2865, 0.4442, 0.9489], ["O", 0.7889, 0.5681, 0.9432], ["O", 0.0295, 0.5428, 0.626], ["O", 0.8459, 0.2815, 0.8409], ["Zr", 0.0756, 0.7795, 0.8251], ["O", 0.8317, 0.4211, 0.7707], ["O", 0.9002, 0.3732, 0.4804], ["O", 0.8017, 0.8461, 0.7535], ["O", 0.4093, 0.0879, 0.6224], ["O", 0.2019, 0.5814, 0.6987], ["Zr", 0.3492, 0.6901, 0.5672], ["Zr", 0.6821, 0.8053, 0.5696], ["O", 0.9572, 0.7522, 0.9362], ["O", 0.0233, 0.3679, 0.7301], ["O", 0.9143, 0.8334, 0.4865], ["Zr", 0.6761, 0.1833, 0.7233], ["O", 0.133, 0.6125, 0.9681], ["O", 0.2465, 0.8363, 0.8361], ["O", 0.0397, 0.858, 0.7649], ["O", 0.8099, 0.7839, 0.6724], ["O", 0.2654, 0.4676, 0.8245], ["O", 0.3362, 0.3627, 0.4777], ["Zr", 0.5613, 0.262, 0.9029], ["O", 0.1407, 0.2987, 0.5687], ["O", 0.2884, 0.0866, 0.8191], ["O", 0.0761, 0.9146, 0.8769], ["O", 0.0809, 0.3261, 0.6543], ["O", 0.2266, 0.8824, 0.7018], ["O", 0.6608, 0.9023, 0.6314], ["O", 0.7886, 0.5151, 0.6578], ["Zr", 0.1516, 0.2277, 0.705], ["O", 0.5953, 0.6628, 0.6889], ["O", 0.1196, 0.4859, 0.5022], ["Zr", 0.9211, 0.9307, 0.9123], ["O", 0.5901, 0.4101, 0.6218], ["O", 0.0968, 0.638, 0.8684], ["Zr", 0.1787, 0.4786, 0.6461], ["O", 0.3204, 0.3377, 0.6643], ["Zr", 0.0921, 0.738, 0.7175], ["O", 0.5616, 0.4189, 0.8677], ["O", 0.0728, 0.2764, 0.8225], ["Zr", 0.4486, 0.2648, 0.6228], ["O", 0.423, 0.4755, 0.7329], ["Zr", 0.6259, 0.5761, 0.6322], ["Zr", 0.37, 0.9737, 0.7273], ["O", 0.5367, 0.6389, 0.9499], ["Zr", 0.469, 0.9298, 0.6201], ["O", 0.64, 0.9879, 0.8225], ["Zr", 0.7533, 0.2957, 0.6253], ["O", 0.8455, 0.9705, 0.9674], ["O", 0.8829, 0.3455, 0.9707], ["O", 0.7635, 0.5405, 0.8614], ["O", 0.0257, 0.9888, 0.5959], ["O", 0.2566, 0.7517, 0.5181], ["Zr", 0.5946, 0.9274, 0.8963], ["O", 0.9123, 0.1101, 0.8922], ["O", 0.1384, 0.1119, 0.6526], ["O", 0.4156, 0.2585, 0.7969], ["O", 0.3668, 0.6471, 0.8736], ["O", 0.4914, 0.9043, 0.6881], ["O", 0.3092, 0.1398, 0.7186], ["Zr", 0.2702, 0.2452, 0.9326], ["Zr", 0.0275, 0.2145, 0.6059], ["Zr", 0.7441, 0.8303, 0.8151], ["O", 0.6968, 0.7425, 0.5096], ["O", 0.1378, 0.6568, 0.776], ["O", 0.6214, 0.2187, 0.8357], ["Zr", 0.2432, 0.9934, 0.8735], ["O", 0.5244, 0.0972, 0.4927], ["O", 0.7416, 0.2065, 0.5095], ["O", 0.3919, 0.2237, 0.8807], ["O", 0.0331, 0.1397, 0.7441], ["Zr", 0.1437, 0.9302, 0.643], ["Zr", 0.9447, 0.2747, 0.7795], ["O", 0.2728, 0.0482, 0.9423], ["O", 0.5441, 0.9314, 0.5606], ["Zr", 0.0104, 0.2698, 0.8868]]}, "structure_after_r2scan": {"lattice_angstrom": [[11.361, 0.0, 0.0], [0.0, 11.361, 0.0], [0.0, 0.0, 31.003]], "sites_fractional": [["Ge", 0.0378, 0.0628, 0.4586], ["Ge", 0.251, 0.2437, 0.441], ["Ge", 0.001, 0.4554, 0.4619], ["Ge", 0.2719, 0.777, 0.4602], ["Ge", 0.4809, 0.983, 0.4493], ["Ge", 0.7712, 0.2672, 0.4648], ["Ge", 0.4327, 0.4702, 0.4682], ["Ge", 0.7744, 0.7533, 0.465], ["Ge", 0.121, 0.3742, 0.4042], ["Ge", 0.3798, 0.1162, 0.4022], ["Ge", 0.1205, 0.8858, 0.4191], ["Ge", 0.3669, 0.6239, 0.4151], ["Ge", 0.6151, 0.3764, 0.4241], ["Ge", 0.8756, 0.1363, 0.413], ["Ge", 0.642, 0.8725, 0.4157], ["Ge", 0.8825, 0.6109, 0.4203], ["Ge", 0.9956, 0.2483, 0.3628], ["Ge", 0.2417, 0.9928, 0.3647], ["Ge", 0.9983, 0.7489, 0.3714], ["Ge", 0.2503, 0.5044, 0.3648], ["Ge", 0.5074, 0.256, 0.367], ["Ge", 0.7538, 0.0021, 0.3674], ["Ge", 0.5055, 0.7482, 0.3695], ["Ge", 0.7458, 0.498, 0.3715], ["Ge", 0.125, 0.125, 0.3206], ["Ge", 0.375, 0.375, 0.3206], ["Ge", 0.125, 0.625, 0.3206], ["Ge", 0.375, 0.875, 0.3206], ["Ge", 0.625, 0.125, 0.3206], ["Ge", 0.875, 0.375, 0.3206], ["Ge", 0.625, 0.625, 0.3206], ["Ge", 0.875, 0.875, 0.3206], ["Ge", 0.0, 0.0, 0.2748], ["Ge", 0.25, 0.25, 0.2748], ["Ge", 0.0, 0.5, 0.2748], ["Ge", 0.25, 0.75, 0.2748], ["Ge", 0.5, 0.0, 0.2748], ["Ge", 0.75, 0.25, 0.2748], ["Ge", 0.5, 0.5, 0.2748], ["Ge", 0.75, 0.75, 0.2748], ["Ge", 0.125, 0.375, 0.229], ["Ge", 0.375, 0.125, 0.229], ["Ge", 0.125, 0.875, 0.229], ["Ge", 0.375, 0.625, 0.229], ["Ge", 0.625, 0.375, 0.229], ["Ge", 0.875, 0.125, 0.229], ["Ge", 0.625, 0.875, 0.229], ["Ge", 0.875, 0.625, 0.229], ["Ge", 0.0, 0.25, 0.1832], ["Ge", 0.25, 0.0, 0.1832], ["Ge", 0.0, 0.75, 0.1832], ["Ge", 0.25, 0.5, 0.1832], ["Ge", 0.5, 0.25, 0.1832], ["Ge", 0.75, 0.0, 0.1832], ["Ge", 0.5, 0.75, 0.1832], ["Ge", 0.75, 0.5, 0.1832], ["Ge", 0.125, 0.125, 0.1374], ["Ge", 0.375, 0.375, 0.1374], ["Ge", 0.125, 0.625, 0.1374], ["Ge", 0.375, 0.875, 0.1374], ["Ge", 0.625, 0.125, 0.1374], ["Ge", 0.875, 0.375, 0.1374], ["Ge", 0.625, 0.625, 0.1374], ["Ge", 0.875, 0.875, 0.1374], ["Ge", 0.0025, 0.9974, 0.09], ["Ge", 0.2493, 0.2471, 0.0904], ["Ge", 0.9963, 0.5048, 0.0915], ["Ge", 0.2466, 0.7512, 0.0884], ["Ge", 0.5059, 0.9901, 0.0933], ["Ge", 0.7491, 0.2547, 0.0924], ["Ge", 0.4954, 0.5043, 0.0895], ["Ge", 0.7556, 0.7425, 0.0894], ["Ge", 0.1221, 0.3809, 0.0468], ["Ge", 0.3709, 0.1035, 0.0487], ["Ge", 0.1153, 0.8696, 0.0379], ["Ge", 0.3761, 0.6322, 0.041], ["Ge", 0.6207, 0.3743, 0.0449], ["Ge", 0.8756, 0.1288, 0.0487], ["Ge", 0.6221, 0.8613, 0.0452], ["Ge", 0.8616, 0.6026, 0.0391], ["Ge", 0.9784, 0.2735, 0.0031], ["Ge", 0.2746, 0.9682, 0.9957], ["Ge", 0.0052, 0.7138, 0.9925], ["Ge", 0.2268, 0.5196, 0.9987], ["Ge", 0.5143, 0.2135, 0.0091], ["Ge", 0.7351, 0.0157, 0.0079], ["Ge", 0.4865, 0.7647, 0.9885], ["Ge", 0.7457, 0.4457, 0.9831], ["O", 0.3445, 0.838, 0.9768], ["O", 0.5063, 0.6892, 0.5916], ["Zr", 0.6364, 0.8246, 0.7127], ["Zr", 0.6103, 0.5607, 0.907], ["O", 0.7122, 0.0008, 0.7038], ["Zr", 0.4494, 0.0781, 0.8132], ["Zr", 0.6115, 0.0828, 0.5405], ["O", 0.5757, 0.3088, 0.7542], ["O", 0.9334, 0.4439, 0.8904], ["Zr", 0.8001, 0.9538, 0.6435], ["Zr", 0.8743, 0.6653, 0.6398], ["Zr", 0.2324, 0.5122, 0.763], ["O", 0.7697, 0.1427, 0.7707], ["Zr", 0.2418, 0.4017, 0.5406], ["O", 0.7279, 0.6391, 0.597], ["Zr", 0.914, 0.9219, 0.5421], ["Zr", 0.228, 0.2681, 0.8326], ["O", 0.2171, 0.3271, 0.7564], ["O", 0.0645, 0.2409, 0.9558], ["O", 0.5694, 0.1732, 0.5947], ["O", 0.756, 0.2777, 0.6856], ["O", 0.9337, 0.6032, 0.7075], ["O", 0.4066, 0.9637, 0.8709], ["O", 0.3555, 0.6467, 0.78], ["O", 0.8432, 0.3364, 0.5972], ["O", 0.8399, 0.8216, 0.5963], ["Zr", 0.6537, 0.3653, 0.8088], ["O", 0.4337, 0.2467, 0.9597], ["O", 0.9387, 0.9672, 0.6866], ["O", 0.3839, 0.9144, 0.7831], ["Zr", 0.7446, 0.0994, 0.8464], ["Zr", 0.8682, 0.4349, 0.706], ["O", 0.6319, 0.3939, 0.9421], ["O", 0.7405, 0.9571, 0.5429], ["O", 0.3891, 0.8746, 0.4727], ["O", 0.977, 0.0569, 0.5109], ["O", 0.8675, 0.9886, 0.8186], ["Zr", 0.3916, 0.2756, 0.734], ["Zr", 0.8799, 0.9779, 0.7535], ["O", 0.5631, 0.8758, 0.9561], ["O", 0.6128, 0.5289, 0.792], ["O", 0.1598, 0.3602, 0.8904], ["O", 0.5085, 0.225, 0.6794], ["O", 0.7428, 0.9006, 0.8831], ["O", 0.5537, 0.7723, 0.8619], ["O", 0.5652, 0.7565, 0.7725], ["Zr", 0.2169, 0.5366, 0.8866], ["O", 0.3031, 0.8045, 0.6062], ["O", 0.8936, 0.7567, 0.8468], ["O", 0.3903, 0.5225, 0.5216], ["O", 0.6237, 0.1063, 0.9024], ["O", 0.4886, 0.0913, 0.7479], ["Zr", 0.395, 0.7669, 0.8281], ["O", 0.0251, 0.7741, 0.6564], ["O", 0.3427, 0.2837, 0.5697], ["O", 0.252, 0.5334, 0.5904], ["O", 0.8144, 0.1179, 0.6192], ["Zr", 0.8953, 0.6137, 0.8944], ["Zr", 0.5076, 0.5926, 0.7507], ["O", 0.6319, 0.1253, 0.9887], ["O", 0.1543, 0.1612, 0.4746], ["O", 0.1498, 0.157, 0.8866], ["O", 0.2718, 0.4458, 0.9499], ["O", 0.7672, 0.566, 0.9434], ["O", 0.0062, 0.5567, 0.622], ["O", 0.8059, 0.2769, 0.84], ["Zr", 0.0626, 0.777, 0.8255], ["O", 0.7987, 0.3965, 0.7645], ["O", 0.8875, 0.3617, 0.4823], ["O", 0.7624, 0.8412, 0.7634], ["O", 0.3536, 0.054, 0.6316], ["O", 0.1736, 0.5662, 0.6983], ["Zr", 0.3369, 0.6747, 0.5643], ["Zr", 0.6604, 0.7932, 0.5682], ["O", 0.9425, 0.7519, 0.9398], ["O", 0.007, 0.3615, 0.7414], ["O", 0.9014, 0.8147, 0.4918], ["Zr", 0.6439, 0.1685, 0.7217], ["O", 0.1181, 0.6125, 0.9715], ["O", 0.2297, 0.8319, 0.8394], ["O", 0.0097, 0.8456, 0.7643], ["O", 0.7798, 0.7779, 0.6796], ["O", 0.2414, 0.4589, 0.8261], ["O", 0.3261, 0.3463, 0.4781], ["Zr", 0.5399, 0.2679, 0.9033], ["O", 0.1121, 0.3369, 0.5866], ["O", 0.2625, 0.0841, 0.8233], ["O", 0.0607, 0.9144, 0.8801], ["O", 0.0106, 0.3449, 0.6638], ["O", 0.1981, 0.8745, 0.7021], ["O", 0.6318, 0.8886, 0.6317], ["O", 0.7602, 0.5185, 0.6629], ["Zr", 0.1153, 0.2319, 0.7096], ["O", 0.5645, 0.6535, 0.6917], ["O", 0.1055, 0.4621, 0.5041], ["Zr", 0.9002, 0.9315, 0.9097], ["O", 0.5656, 0.4061, 0.6208], ["O", 0.0781, 0.6359, 0.8709], ["Zr", 0.1425, 0.4695, 0.6396], ["O", 0.2702, 0.3166, 0.6657], ["Zr", 0.0698, 0.7176, 0.7176], ["O", 0.5642, 0.4189, 0.8665], ["O", 0.0416, 0.2675, 0.8277], ["Zr", 0.3933, 0.2263, 0.6263], ["O", 0.3922, 0.4601, 0.7335], ["Zr", 0.6031, 0.57, 0.6337], ["Zr", 0.3406, 0.9657, 0.7251], ["O", 0.5195, 0.6463, 0.9515], ["Zr", 0.4423, 0.9052, 0.621], ["O", 0.6137, 0.9767, 0.8247], ["Zr", 0.6982, 0.2803, 0.6231], ["O", 0.8326, 0.967, 0.9665], ["O", 0.8653, 0.3465, 0.9724], ["O", 0.7321, 0.6227, 0.8641], ["O", 0.0172, 0.9675, 0.5947], ["O", 0.2464, 0.731, 0.5142], ["Zr", 0.5662, 0.9333, 0.8991], ["O", 0.8862, 0.1118, 0.8938], ["O", 0.0831, 0.1306, 0.6544], ["O", 0.3872, 0.2482, 0.7982], ["O", 0.3515, 0.6371, 0.872], ["O", 0.4666, 0.8869, 0.6899], ["O", 0.2694, 0.1293, 0.7203], ["Zr", 0.2488, 0.2507, 0.9351], ["Zr", 0.9819, 0.2376, 0.6106], ["Zr", 0.7117, 0.7992, 0.8253], ["O", 0.6787, 0.7267, 0.5091], ["O", 0.1155, 0.648, 0.7787], ["O", 0.5844, 0.206, 0.8347], ["Zr", 0.222, 0.9935, 0.8781], ["O", 0.5061, 0.0834, 0.4917], ["O", 0.7204, 0.2011, 0.5127], ["O", 0.3648, 0.2503, 0.8833], ["O", 0.0012, 0.1317, 0.7472], ["Zr", 0.0901, 0.9458, 0.6518], ["Zr", 0.9154, 0.2613, 0.7835], ["O", 0.2559, 0.0516, 0.9461], ["O", 0.5188, 0.9211, 0.5621], ["Zr", 0.9823, 0.2746, 0.8916]]}, "definitions": "The barrier for holes is the channel's valence edge less the insulator's, and that for electrons is the insulator's conduction edge less the channel's. By our own rule, the glass's valence edge passes over one filled level for every 20 anions, which in oxides usually puts it 0.2 to 0.7 eV under the highest, and with nitrogen can put it further. Its conduction edge passes over up to as many empty levels that are spread over fewer than ten atoms.", "run_times": ["r²SCAN and HSE06 on the channel's crystal in our DFT code (8 atoms): 44 s on 16 vCPUs (Intel Xeon).", "melt, quench and vibrations of the glass with PET-MAD, 6 runs (99 atoms): 888 to 1,535 s each on 4 vCPUs (AMD EPYC, Intel Xeon).", "r²SCAN relaxation of the glass in our DFT code, 6 runs (99 atoms): 70 to 394 s each on 16 vCPUs (AMD EPYC, Intel Xeon).", "levels of the glass in our DFT code, once with HSE06 and twice with dielectric-dependent PBE0, 6 runs (99 atoms): 195 to 486 s each on 16 vCPUs (AMD EPYC, Intel Xeon).", "melt and quench of the insulator on the channel with PET-MAD, 10 runs (227 atoms): 571 to 2,848 s each on 16 vCPUs (AMD EPYC, Intel Xeon).", "r²SCAN relaxation of the stack in our DFT code, 10 runs (227 atoms): 217 to 574 s each on 16 vCPUs (AMD EPYC, Intel Xeon)."]}